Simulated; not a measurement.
{"fragment": "Hf(MeCp)(NH2)", "formula": "HfC6H9N", "abbreviations": {"MeCp": "methylcyclopentadienyl, C6H7"}, "face": "HfN(100)", "about": "Part of a network of reactions for the thermal atomic layer deposition of HfN on itself. The slab was cut from the crystal at rev-vdW-DF2's lattice (a = 4.529 Å), and is 6.9 Å thick, with its lowest 50% of atoms held and Hf and N outermost. In rev-vdW-DF2 it had the lowest surface energy of 6 endings with the film's own formula, of 6 low-index faces that aren't polar, each in its smallest cell. In rev-vdW-DF2's tests of this slab with Cl, CO and an adatom, a finer k-mesh than the energies' moved an energy of adsorption by up to 0.02 eV (1.1%), a wider cell (where the site was the same) by 0.01 eV (0.6%), and more held layers by 0.07 eV (3.0%), where the percentages are of those energies' mean size. Its low work function can bring the program's warning of density in the vacuum, but 7.5 Å more vacuum moved the energies of NH₃, NH₂ and Br by at most 0.001 eV (0.1% of their binding). Vibrations are taken on a rigid slab, so by the reduced mass the stretch of a bond to one of its N, other than H's, can be a quarter or more too low.", "method": "Plane-wave PAW DFT. rev-vdW-DF2 made the structures and vibrations, from starts that learned potentials proposed, and r²SCAN+rVV10, optB88-vdW and RPBE are single points on those structures. optB88-vdW is close kin to rev-vdW-DF2, so their agreement shows little, and RPBE has no dispersion, so it binds large fragments too weakly. A star marks what is adsorbed. Each fragment is alone in its cell on a clean face, where a film that grows is crowded and rough. Energies are electronic, with no zero-point energy unless they say so. The slab is Hf40N40, with its lowest 40 atoms held, in a cell of 1.03 nm² by 27.5 Å, with a dipole correction. Its k-mesh is 2×2 shifted for structures and 3×3 for energies, which are extrapolated from a Gaussian smearing of 0.2 eV. Each energy had a search for lower electronic states. rev-vdW-DF2's also tested for a magnet, and the other methods have spin only where it found one. Free molecules and solids were relaxed in rev-vdW-DF2 too, in cells and meshes of their own, and each method has one cutoff for them and the slab. Atoms count as bonded within 1.22 times the sum of their covalent radii plus 0.1 Å, and hollows of different stacking aren't told apart. Wavenumbers are with the slab held still, so by the reduced mass the stretch of a bond to one of its atoms is too low, by up to about half where that atom is much the lighter.", "search": "The learned potential PET-MAD relaxed 112 starts, which were made by docking it at random sites. It then tried 96 changes to the lowest. Another learned potential relaxed 144 more starts. DFT relaxed 3 of the proposed structures.", "known_errors": ["Against 9 binding energies of H, O and small molecules on Ru, Rh and Ir, derived from measurements, the mean absolute error was 0.33 eV (29% of the mean size) in rev-vdW-DF2, 0.49 (43%) in r²SCAN+rVV10, 0.33 (29%) in optB88-vdW and 0.29 (25%) in RPBE. In rev-vdW-DF2, all of them were too strong. RPBE's error is mostly that of NH₃ and two alkanes, which it binds too weakly or not at all. In rev-vdW-DF2, 7 differences between them of over 0.2 eV (0.61 on average) were 25% off, and 100% had the right sign. So rev-vdW-DF2 missed our pass mark (0.2 eV and 25%, with differences under 50% off and 85% right in sign). Trends between faces are barely tested. No measured case had a halogen, a precursor or a large ligand, or was on Mo or a compound.", "In all 26 whole reactions that were checked against tabulated enthalpies (of metal halides, carbonyls and RuO₄), all four methods put the way from the gaseous precursor to the film too far uphill, by a mean 1.6 to 1.9 eV a molecule (47% to 57% of the mean size). Their spread doesn't show this error, and how it's shared among the steps is unknown.", "A random 75 early fragments were searched again, about three times as hard and from another seed. In rev-vdW-DF2 that found a state over 0.1 eV lower (3% of a mean formation energy) in 6 of them, by at most 0.8 eV. The larger ones among them had had about 50 to 65 starts on PET-MAD, where later ones have 112."], "formation_energy_eV": {"reaction": "Hf(solid) + 6 CH4(g) + NH3(g) → Hf(MeCp)(NH2)* + 9 H2(g)", "rev-vdW-DF2": 3.32, "r²SCAN+rVV10": 3.7, "optB88-vdW": 3.08, "RPBE": 5.48, "range": "2.40 eV, 62% of their mean size (0.62 eV without RPBE)", "signs": "agree"}, "in_rev-vdW-DF2": {"bonded": "Hf to 4 Hf and 1 N; C to 1 Hf; N to 1 Hf", "bonds_to_the_slab_Å": {"Hf1–N(s)": [2.11], "Hf1–Hf(s)": [3.14, 3.14, 3.15, 3.15], "C9–Hf(s)": [2.78], "N15–Hf(s)": [2.3]}, "own_bonds_Å": {"Hf1–C6": 2.55, "C2–C6": 1.5, "Hf1–C7": 2.48, "C6–C7": 1.42, "Hf1–C9": 2.45, "C7–C9": 1.44, "Hf1–C11": 2.48, "C9–C11": 1.44, "Hf1–C13": 2.53, "C6–C13": 1.42, "C11–C13": 1.42, "Hf1–N15": 2.18}, "bader_charge_e": -0.13, "bader_charges_e": {"Hf1": 1.28, "C2": 0.04, "C6": -0.12, "C7": -0.17, "C9": -0.3, "C11": -0.16, "C13": -0.16, "N15": -1.33}, "work_function_eV": {"clean": 2.87, "with_it": 2.79}, "d_band_centre_of_the_bonded_atoms_when_clean_eV": 1.44, "largest_move_of_a_slab_atom_Å": 0.12, "wavenumbers_cm-1": "40 57 74 82 97 108 121 131 158 260 281 326 337 351 427 466 585 596 603 623 625 729 749 796 814 864 911 957 995 1012 1015 1035 1203 1216 1334 1341 1363 1373 1433 1447 1453 1470 2928 2961 2976 3008 3113 3134 3143 3319 3401", "structure_Å": "Hf1 0.00 0.00 2.07; C2 -1.54 0.68 5.20; H3 -2.18 0.32 6.02; H4 -2.13 1.42 4.63; H5 -0.68 1.20 5.65; C6 -1.10 -0.45 4.32; C7 -1.87 -1.06 3.30; H8 -2.91 -0.83 3.06; C9 -1.09 -2.11 2.70; H10 -1.49 -2.94 2.11; C11 0.19 -2.12 3.36; H12 1.00 -2.81 3.16; C13 0.17 -1.10 4.35; H14 1.00 -0.83 5.00; N15 0.97 1.94 2.27; H16 1.89 1.93 2.72; H17 0.41 2.67 2.71; Hf(s) 1.05 2.09 -0.02; Hf(s) 2.10 -1.03 -0.04; Hf(s) -2.07 1.06 -0.04; Hf(s) -1.02 -2.05 -0.07; N(s) 0.03 0.04 -0.04"}, "run_times": ["a search for a fragment's poses with the learned potential PET-MAD (97 atoms): 577 s on 16 vCPUs (Intel Xeon).", "relaxations with a learned potential, and not DFT (97 atoms): 39 s on one shared H100.", "rev-vdW-DF2 relaxation of a slab, 4 runs (80 to 97 atoms): 41 to 696 s each on 16 vCPUs (AMD EPYC, Intel Xeon).", "rev-vdW-DF2 single point on a slab, with a search for lower electronic states, 3 runs (80 to 97 atoms): 36 to 578 s each on 16 vCPUs (AMD EPYC, Intel Xeon).", "r²SCAN+rVV10 single point on a slab, with a search for lower electronic states, 2 runs (80 to 97 atoms): 328 to 394 s each on 16 vCPUs (AMD EPYC, Intel Xeon).", "optB88-vdW single point on a slab, with a search for lower electronic states, 2 runs (80 to 97 atoms): 99 to 293 s each on 16 vCPUs (Intel Xeon).", "RPBE single point on a slab, with a search for lower electronic states, 2 runs (80 to 97 atoms): 67 to 116 s each on 16 vCPUs (AMD EPYC, Intel Xeon).", "rev-vdW-DF2 force constants of an adsorbate by finite differences in the DFT code, 3 runs (97 atoms): 752 to 1,483 s each on 16 vCPUs (AMD EPYC, Intel Xeon)."]}